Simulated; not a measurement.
{"formula": "TlPtIO6", "space_group": "P312", "property": "relaxed structure and formation energy", "method": {"name": "r²SCAN", "program": "our DFT code", "known_error": "On oxides and halides in our tests, it missed measured formation enthalpies by 0.07 eV per atom and volumes by 1% on average. Its competing phases and elements may have used any of our builds. Put on one zero, their energies agreed within 0.13 meV per atom in nine of ten, but about one magnetic run in fifty ended in another state."}, "notes": ["A learned potential took the relaxation's first steps, and DFT finished it. No distortion of lower symmetry was looked for, except any that an order of spins or orbitals brings, so the crystal may be unstable against one.", "The values with spin–orbit coupling rest on a further run, with no atom moved. All the others leave it out. In our tests on six compounds, our DFT code and VASP differed by 0.01 eV per atom on average in the coupling's effect on the formation energy.", "The hull is built from a list of measured and predicted phases of these elements, in the same method. Most of those were relaxed by a learned potential and then loosely by DFT, which in a few left the potential's cell as it was.", "In our tests the cohesive energies of 22 transition metals missed by 0.4 eV per atom on average, and a compound carries its elements' errors in proportion.", "Without spin–orbit coupling, which lowers free atoms of Tl, Pb, Bi and Po, the cohesive energy is too high.", "The formation energy is relative to hcp Tl, fcc Pt, solid I₂ and O₂ molecules.", "Our list of phases has no other structure of this formula, so none was compared.", "In our tests on compounds of Rh, Ir, Pd, Pt or Au with oxygen or a halogen, the gap in r²SCAN was typically 30 to 50% narrower than HSE06's, which may itself be too wide.", "With spin–orbit coupling a gap in r²SCAN is usually too narrow, so it needn't be nearer the real one than the gap without."], "structure": {"cell": {"a": 5.192, "c": 6.287}, "sites": [["Tl", "1a", 0, 0, 0], ["Pt", "1d", "1/3", "2/3", 0.5], ["I", "1f", "2/3", "1/3", 0.5], ["O", "6l", 0.375, 0.0139, 0.6701]], "relaxed_in": "r²SCAN", "before_relaxation": {"source": "a calculated one from the Alexandria database", "space_group": "P312", "cell": {"a": 5.274, "c": 6.324}, "sites": [["Tl", "1a", 0, 0, 0], ["Pt", "1d", "1/3", "2/3", 0.5], ["I", "1f", "2/3", "1/3", 0.5], ["O", "6l", 0.3758, 0.0124, 0.672]]}}, "values": {"formation_energy_eV_per_atom": -0.517, "energy_above_hull_meV_per_atom": 90, "cohesive_energy_eV_per_atom": 3.41, "band_gap_eV": 2.13, "gap_is_direct": false, "least_direct_gap_eV": 2.36, "density_g_per_cm3": 7.04, "volume_Å3_per_atom": 16.31, "magnetic_order": "none", "formation_energy_with_spin_orbit_eV_per_atom": -0.496, "band_gap_with_spin_orbit_eV": 1.91, "least_direct_gap_with_spin_orbit_eV": 2.1, "dimensions_of_bonding": 3, "is_polar": false, "nearest_neighbours_Å": {"I–O": 1.92, "Pt–O": 2.01, "Tl–O": 2.82}, "neighbours": {"Tl": "6 O at 2.82 Å", "Pt": "6 O at 2.01 Å [PtO₆ octahedron, angles 78 to 94°]", "I": "6 O at 1.92 Å [IO₆ octahedron, angles 83 to 94°]", "O": "1 I at 1.92 Å, 1 Pt at 2.01 Å (I–O–Pt 99°) and 1 Tl at 2.82 Å"}, "lowest_mixture_of_other_formulas": [{"formula": "Tl2Pt2O7", "space_group": "Fd-3m", "share_of_atoms": 0.611, "formation_energy_eV_per_atom": -0.852, "structure_is_from": "the Materials Project"}, {"formula": "I2O5", "space_group": "P2_1/c", "share_of_atoms": 0.389, "formation_energy_eV_per_atom": -0.221, "structure_is_from": "the Materials Project"}], "energy_above_that_mixture_meV_per_atom": 90}, "notes_on_the_results": {"notes": ["Through its 6 O, Tl shares corners with 6 Pt and 6 I. Through its 6 O, Pt shares edges with 3 I, and corners with 6 Tl. Through its 6 O, I shares edges with 3 Pt, and corners with 6 Tl.", "No moments survive from a start with parallel spins.", "The band gap is indirect, from L to a point near k = (0.66, −0.33, 0.35). The least direct gap lies at a point near k = (0.62, −0.25, 0.38). Here k is in the reciprocal axes of the conventional cell."]}, "run_times": {"relaxation_and_ground_state": ["The learned potential PET-MAD, first guess at the structure, which DFT may not use (9 atoms): 10 s on 4 vCPUs (AMD EPYC).", "Our DFT code, r²SCAN single point, 2 runs (9 atoms): 4 s (4×4×4 k-mesh) and 18 s (81 k-points, spin-polarised) on 4 vCPUs.", "Our DFT code, r²SCAN relaxation (9 atoms, 81 k-points, 7 steps): 9 s on 4 vCPUs (AMD EPYC).", "Our DFT code, r²SCAN relaxation (9 atoms, 294 k-points, 2 steps): 4 s on 16 vCPUs (AMD EPYC).", "Our DFT code, r²SCAN single point with band energies, 3 runs (9 atoms, 81 k-points): from 6 s (bands at 21 k-points) to 7 s (bands at 42 k-points) on 4 vCPUs (AMD EPYC), summing to 20 s.", "Our DFT code, r²SCAN+SOC single point with band energies (9 atoms, 4×4×4 k-mesh, bands at 12 k-points): 11 s on 4 vCPUs (AMD EPYC).", "Our DFT code, r²SCAN+SOC single point with band energies (9 atoms, 4×4×4 k-mesh, with a search for the band edges over many further k-points): 10 s on 16 vCPUs (Intel Xeon).", "Together these used 8.5 vCPU-minutes."]}}